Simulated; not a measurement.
{"what": "The least recoil energy that knocks Cl off a surface, as in sputtering and in the ion step of plasma atomic layer etching", "surface": "a rearranged form of bare β-Ga₂O₃(010), then modified (O replaced by 2 Cl: 1 in the cell, or 0.7 per nm²)", "kick": "It's given to the Cl atom, along the outward normal.", "series": "Other records change the material, its ending, the modifier, its coverage, the kicked atoms or the angle.", "method": "Born–Oppenheimer molecular dynamics in plane-wave PAW DFT, with r²SCAN in VASP, a cutoff of 400 eV and no dipole correction. It has Γ alone, Gaussian smearing of 0.08 eV, whose free energy it follows, and the PAW files Cl, Ga_d and O.", "search": "The kicked atoms are given one common velocity, and the rest start still, at 0 K. Velocity Verlet moves them on VASP's forces, with no thermostat and a time step that keeps each move under about 0.1 Å. As bonds stretch, the electrons are solved again from spin-polarised starts, and a lower state is taken. A trial near the threshold then goes back to about where that state became the lower. The energy that it still gains is added to the outward motion of the kicked atoms and their ligands. A trial ends once the leading atom has turned back, or has come clear, with whatever it carries, by 2.5 Å more than the covalent radii's sum and at least 4 Å, or by 0.8 Å less once it's over the whole slab and pulled by under 0.2 eV/Å. One that does neither in 1.6 ps or 700 steps, or that nears the slab's next image, counts as not leaving. One that is clear counts as leaving if it has energy to spare. That is its kinetic energy along the normal, less the binding that remains and the numerical drift of the total energy, of which a hot molecule, or one with atoms that weren't kicked, is charged only its rise's share. The binding comes from the slab and the fragment calculated apart, each neutral and as it stands. Kicks are tried until one that takes it off and one that doesn't lie within 6%. That assumes that a stronger kick never does less, which can fail where the atom runs into others or can take them with it. Where that seemed likely, a weaker kick was tried too.", "limits": "This is one site and one direction, and counts only the first flight. What leaves is taken to be neutral, and the electrons stay in their lowest state that was found. Their total spin is free to change, which a real flight may be too quick for, and would then cost more. There are no vibrations, which would spread the threshold, and no spin–orbit coupling, which would lower it for a heavy open-shell atom. It isn't the ion energy at which sputtering begins, since an ion passes on only part of its energy, and that has to be turned outwards.", "check_against_measurements": "Three thresholds in r²SCAN were checked against electron-beam damage. A threshold's largest part is the energy to free an atom, which was checked by 24 elements' cohesive energies, without zero-point or spin–orbit terms. In r²SCAN those are a mean of 0.36 eV (6%) off, and the differences between elements 0.51 eV (25%), of which 94% have the right sign. The three thresholds meet the marks that were set beforehand, and those differences miss theirs, of 20%. Neither check has a surface of this sort, so it's unchecked.", "slab": "Ga₄₈Cl₂O₇₁, over 137 Å². The slab was cut from the bulk crystal, with 6 planes, of which the lowest 2 are held. Its back is bare and relaxed. All that, and any count in its name, describes the surface as it was first made. A further search with nothing added, on learned potentials and then in DFT, found a rearranged form, which is the start here. Its energy against the first, in eV a cell, is -1.19 in r²SCAN+rVV10, -2.11 in RPBE and -1.30 in rev-vdW-DF2. Back bonds broken: 10 Ga–O. New ones: 14 Ga–O. A real surface needn't have this form. The modified layer is the lowest, in r²SCAN+rVV10 in our DFT code, of those that learned potentials proposed after 5,384 trial structures. A plasma leaves a layer that is less ordered, and often thicker. Its lattice is r²SCAN+rVV10's, from our DFT code. Its free atoms were relaxed in r²SCAN in VASP, to a largest force of 0.04 eV/Å.", "threshold_in_r²SCAN": {"eV": 5.7, "between_eV": [5.549, 5.854], "found": "where the spare energy vanishes, by interpolation", "the_Cl_leaves_just_above_it_as": "Cl", "ratio_to_the_frozen_removal_energy": 1.23}, "the_kicked_atoms": {"about": "In r²SCAN, before the kick. Bonds are judged by distance, up to 1.25 times the covalent radii's sum, but none is counted between a compound's cations, and only one for an H on a non-metal. Bader's charges scatter by about 0.1 e between like atoms.", "kicked_mass_Da": 35.5, "depth_of_the_Cl_under_the_highest_atom_Å": 0.0, "bonds_to_the_rest_Å": {"Cl–Ga": [2.3, 2.47]}, "Bader_charges_e": {"the_kicked_Cl": -0.57, "mean_of_the_atoms_that_hold_it": {"Ga": 1.85}}, "the_slab's_gap_on_these_k_points_eV": 2.01}, "frozen_removal_energy": {"about": "The energy to take the kicked atoms far away with every atom frozen, theirs and the slab's, as single points on the r²SCAN structure. The slab and the free atoms are each neutral, and each the lowest that a few starting spins led to. The other methods start from r²SCAN's electronic states, and only rVV10 has long-range dispersion. Nothing relaxes, so it's more than a desorption energy.", "eV": {"r²SCAN": 4.64, "r²SCAN+rVV10": 4.75, "PBEsol": 4.7, "RPBE": 4.12, "HSE06": 4.65}, "the_methods": "agree that it costs energy", "spread_eV": 0.63, "spread_%_of_r²SCAN's": 13.5, "moments_in_r²SCAN_μB": {"free Cl": 1, "the slab that is left": 1.0}}, "trials_in_r²SCAN": [{"kick_eV": 5.549, "outcome": "Cl comes clear, but would fall back", "after_fs": 129, "steps_calculated": 51, "highest_rise_Å": 3.93, "kinetic_energy_along_the_normal_eV": 0.55, "binding_that_remains_eV": 0.68, "spare_eV": -0.21, "gained_by_changes_of_spin_state_eV": 0.01, "drift_of_the_total_energy_%_of_the_kick": 1.5}, {"kick_eV": 5.854, "outcome": "Cl leaves", "after_fs": 110, "steps_calculated": 46, "highest_rise_Å": 3.85, "kinetic_energy_along_the_normal_eV": 0.97, "binding_that_remains_eV": 0.69, "spare_eV": 0.21, "gained_by_changes_of_spin_state_eV": 0.02, "drift_of_the_total_energy_%_of_the_kick": 1.4}, {"kick_eV": 6.79, "outcome": "Cl leaves", "after_fs": 85, "steps_calculated": 42, "highest_rise_Å": 3.69, "kinetic_energy_along_the_normal_eV": 2.11, "binding_that_remains_eV": 0.68, "spare_eV": 1.36, "gained_by_changes_of_spin_state_eV": 0.04, "drift_of_the_total_energy_%_of_the_kick": 1.0}], "the_slowest_flight_that_left": {"about": "In r²SCAN, after the kick of 5.854 eV. The rise, the kinetic energy and the pull are along the normal, for the centre of mass of the kicked atoms with any ligands that hung on them, less any that have broken away. Their moment is that within the PAW spheres, which hold only part of it.", "columns": ["fs", "rise_Å", "kinetic_energy_eV", "the_cell's_potential_energy_eV", "pull_back_eV_per_Å", "moment_μB"], "rows": [[9.45, 0.52, 5.14, 0.71, 2.1, 0.0], [20.18, 1.05, 3.98, 1.79, 2.1, 0.0], [32.43, 1.58, 2.97, 2.69, 1.69, 0.0], [44.01, 2.02, 2.31, 3.23, 1.35, 0.0], [59.67, 2.54, 1.71, 3.66, 0.97, 0.0], [77.21, 3.04, 1.31, 3.97, 0.68, 0.0], [98.21, 3.57, 1.06, 4.24, 0.36, 0.32]], "hardest_pull_eV_per_Å": 2.22, "at_a_rise_of_Å": 0.7, "as_Cl_comes_clear": {"angle_from_the_normal_deg": 28, "kinetic_energy_of_its_sideways_motion_eV": 0.27, "kinetic_energy_of_the_slab_eV": 0.3, "largest_move_of_an_atom_of_the_slab_Å": 0.73}}, "least_energy_of_a_particle_that_could_give_the_kick": {"about": "By the kinematics of one elastic head-on collision, from the r²SCAN threshold. They hold only for one direct hit from behind the atom, as by an electron that has crossed a thin foil, and aren't thresholds for a plasma's ions.", "an_ion_eV": {"He": 15.6, "Ne": 6.17, "Ar": 5.72, "Kr": 6.83, "Xe": 8.52}, "an_electron_keV": 85.1}, "tests_of_the_method": {"The frozen removal energy in r²SCAN on a shifted 2×2 mesh": {"eV": 4.7, "difference_eV": 0.06, "difference_%": 1.3}}, "structure": {"about": "In Å, with atoms counted from 0.", "cell": [[11.595, 0.0, 0.0], [-2.913, 11.854, 0.0], [0.0, 0.0, 23.7]], "symbols": ["Ga", "Ga", "Ga", "Ga", "Ga", "Ga", "Ga", "Ga", "O", "O", "O", "O", "O", "O", "O", "O", "O", "O", "O", "O", "Ga", "Ga", "Ga", "Ga", "Ga", "Ga", "Ga", "Ga", "O", "O", "O", "O", "O", "O", "O", "O", "O", "O", "O", "O", "Ga", "Ga", "Ga", "Ga", "O", "O", "O", "O", "O", "O", "Ga", "Ga", "Ga", "Ga", "O", "O", "O", "O", "O", "Ga", "Ga", "Ga", "Ga", "O", "O", "O", "Ga", "Ga", "Ga", "Ga", "O", "O", "O", "O", "O", "O", "O", "O", "O", "Ga", "Ga", "Ga", "Ga", "O", "O", "O", "O", "O", "O", "Ga", "Ga", "Ga", "Ga", "O", "O", "O", "O", "O", "Ga", "Ga", "Ga", "Ga", "O", "O", "O", "Ga", "Ga", "Ga", "Ga", "O", "O", "O", "O", "O", "O", "O", "O", "O", "O", "Cl", "Cl"], "positions": [[2.92, 7.38, 2.366], [8.718, 7.38, 2.366], [-0.049, 4.481, 2.366], [5.748, 4.481, 2.366], [1.456, 10.06, 2.404], [7.253, 10.06, 2.404], [1.415, 1.8, 2.404], [7.212, 1.8, 2.404], [-1.263, 7.878, 2.001], [4.535, 7.878, 2.001], [4.134, 3.983, 2.0], [9.931, 3.983, 2.0], [1.372, 8.219, 2.035], [7.17, 8.219, 2.035], [1.499, 3.641, 2.036], [7.296, 3.641, 2.036], [1.456, 0.069, 2.014], [7.253, 0.069, 2.014], [1.416, 11.791, 2.014], [7.213, 11.791, 2.014], [4.34, 0.983, 3.488], [10.137, 0.983, 3.488], [-1.469, 10.877, 3.488], [4.329, 10.877, 3.488], [3.006, 4.064, 3.47], [8.803, 4.064, 3.47], [-0.135, 7.796, 3.471], [5.663, 7.796, 3.471], [0.068, 2.008, 3.723], [5.866, 2.008, 3.723], [2.803, 9.852, 3.722], [8.6, 9.852, 3.722], [2.818, 2.07, 3.684], [8.616, 2.07, 3.684], [0.053, 9.79, 3.684], [5.85, 9.79, 3.684], [0.099, 5.854, 3.574], [5.896, 5.854, 3.574], [2.772, 6.006, 3.574], [8.57, 6.006, 3.574], [2.834, 6.909, 5.219], [0.019, 4.907, 5.185], [1.525, 9.937, 5.177], [1.365, 1.926, 5.205], [-1.332, 7.752, 5.085], [4.133, 4.156, 5.162], [1.281, 7.954, 5.134], [1.581, 3.899, 5.126], [1.496, -0.011, 5.118], [4.307, 0.005, 5.096], [4.364, 1.051, 6.61], [-1.476, 10.844, 6.672], [3.004, 4.103, 6.774], [-0.193, 7.781, 6.62], [0.179, 1.926, 6.702], [2.824, 2.085, 6.646], [0.066, 9.77, 6.602], [0.043, 5.892, 6.722], [2.86, 6.031, 6.834], [2.887, 7.075, 8.382], [0.061, 4.85, 8.273], [1.451, 9.933, 8.008], [1.497, 1.929, 8.099], [-1.362, 7.954, 8.183], [4.257, 4.004, 8.269], [-1.445, 11.842, 8.228], [4.051, 2.955, 9.915], [0.048, 11.793, 9.384], [4.197, 5.818, 10.817], [-0.107, 8.065, 9.66], [7.308, 3.809, 8.29], [5.718, 6.14, 9.722], [2.786, 6.645, 10.098], [1.28, 8.043, 8.209], [2.771, 9.85, 6.661], [1.389, 11.807, 8.081], [-0.33, 13.581, 9.732], [4.031, 4.123, 11.304], [0.448, 9.995, 9.678], [8.639, 6.902, 5.227], [5.793, 4.924, 5.216], [7.338, 9.953, 5.205], [7.177, 1.904, 5.268], [4.458, 7.772, 5.062], [9.964, 4.121, 5.074], [7.085, 7.966, 5.173], [7.357, 3.908, 5.156], [7.274, -0.031, 5.136], [10.118, 0.013, 5.118], [10.155, 1.083, 6.644], [4.325, 10.843, 6.704], [8.821, 4.0, 6.611], [5.573, 7.841, 6.576], [5.93, 1.965, 6.724], [8.623, 2.089, 6.577], [5.912, 9.792, 6.662], [5.865, 5.961, 6.745], [8.623, 5.928, 6.794], [8.722, 6.902, 8.384], [5.837, 4.965, 8.315], [7.301, 9.974, 8.094], [6.707, 1.869, 8.496], [4.481, 8.075, 8.163], [10.078, 3.842, 8.151], [4.311, 11.838, 8.249], [8.803, 3.709, 9.521], [5.805, 11.917, 9.346], [10.226, 6.027, 10.89], [5.71, 8.122, 9.619], [13.148, 3.81, 8.128], [11.629, 5.986, 9.679], [8.725, 5.675, 9.792], [7.262, 8.072, 8.453], [8.562, 9.878, 6.697], [7.26, 11.889, 8.18], [5.458, 13.714, 9.701], [6.188, 10.075, 9.677], [10.499, 7.78, 11.197], [5.485, 1.884, 9.816], [5.061, 7.909, 11.815], [9.966, 3.941, 11.709]], "held_atoms": [0, 1, 2, 3, 4, 5, 6, 7, 8, 9, 10, 11, 12, 13, 14, 15, 16, 17, 18, 19, 20, 21, 22, 23, 24, 25, 26, 27, 28, 29, 30, 31, 32, 33, 34, 35, 36, 37, 38, 39], "kicked_atoms": [119], "direction_of_the_kick": [0, 0, 1], "moves_of_over_0.2_Å_by_the_end_of_the_trial_at_5.854_eV": {"O 64": [-0.03, 0.19, 0.16], "Ga 68": [-0.1, -0.01, 0.32], "O 70": [-0.09, 0.08, 0.19], "O 71": [-0.03, 0.19, 0.35], "O 72": [0.42, 0.52, 0.29], "Ga 99": [-0.02, 0.19, 0.27], "Cl 119": [-0.16, -0.88, 3.85]}}, "run_times": ["r²SCAN relaxation in VASP (121 atoms): 781 s on 32 vCPUs (AMD EPYC).", "single point in VASP (r²SCAN), 7 runs (120 to 121 atoms): 133 to 1,200 s each on 32 vCPUs (AMD EPYC, Intel Xeon).", "single points of a free atom or molecule in VASP, in several spin states (r²SCAN) (1 atoms): 31 s on 16 vCPUs (AMD EPYC).", "a leg of a r²SCAN trajectory in VASP, 9 runs (121 atoms): 1,469 to 5,470 s each on 32 vCPUs (AMD EPYC, Intel Xeon).", "single points in VASP (r²SCAN, r²SCAN+rVV10, PBEsol, RPBE), 2 runs (120 to 121 atoms): 227 to 643 s each on 32 vCPUs (AMD EPYC, Intel Xeon).", "single points of a free atom or molecule in VASP, in several spin states (r²SCAN, r²SCAN+rVV10, PBEsol, RPBE) (1 atoms): 41 s on 16 vCPUs (AMD EPYC).", "r²SCAN single point in VASP, with Bader's charges by critic2 (121 atoms): 160 s on 32 vCPUs (Intel Xeon).", "single points in VASP (r²SCAN, HSE06), 2 runs (120 to 121 atoms): 1,202 to 2,427 s each on 32 vCPUs (AMD EPYC, Intel Xeon).", "single points of a free atom or molecule in VASP, in several spin states (r²SCAN, HSE06) (1 atoms): 42 s on 16 vCPUs (Intel Xeon)."]}